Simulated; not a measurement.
{"formula": "ZrVF6", "space_group": "Fm-3m", "property": "magnetic ordering temperature, exchange couplings and magnons", "method": {"name": "r²SCAN+U (U = 1 eV on V) fit to collinear orders' energies, with a classical Monte Carlo", "program": "The DFT code and UppASD 6.0.2", "known_error": "On oxides and fluorides with a U it was mostly too low, and came within a quarter of the measured ordering temperature for 7 of 9 in our first test but only 1 of 11 in a second, where it gave 0.1 to 2 times the measured one, and it was far too high for a ferromagnetic iodide."}, "notes": ["These values belong to the calculated collinear order, which may well not be the real one, and another order would have others.", "The couplings are from the energies of collinear orders, with the relaxed crystal held. 10 runs were made, in cells of up to 32 atoms. The k-meshes have 16 to 36 points.", "The model leaves out anisotropy, which can hold a collinear order against a small gain.", "The Curie–Weiss temperature is much rougher than an ordering temperature, and can have the wrong sign where couplings compete.", "A coupling's neighbours are the number of such pairs that an atom of its first site has, on average.", "With the same couplings, quantum spins S would have mean-field and Curie–Weiss temperatures (S + 1)/S times as large as these classical ones.", "With a U the couplings and magnons may still be too strong. Classical spins order too low, which can hide that in the temperature.", "The remaining notes are on the crystal's structure and ground state.", "In our tests on five chlorides and bromides, the gap in r²SCAN with a U was up to 1.5 eV too narrow. We have tested no fluoride, whose gap may be several eV too narrow.", "r²SCAN+U can choose the wrong magnetic order, or give one to a crystal that really has none."], "caution": "Some of these results are doubtful; see the notes after them.", "structure": {"cell": {"a": 8.161}, "sites": [["Zr", "4a", 0, 0, 0], ["V", "4b", 0.5, 0.5, 0.5], ["F", "24e", 0.2468, 0, 0]], "relaxed_in": "r²SCAN+U (U = 1 eV on V)", "starting_structure": "a measured one from the Crystallography Open Database"}, "values": {"neel_temperature_K": null, "mean_field_temperature_K": null, "curie_weiss_temperature_K": -23, "model_keeps_the_order": false, "magnon_bandwidth_meV": null, "mean_spins_with_what_they_induce_μB": {"V": 3.0}, "chief_couplings": [{"pair": "V–V", "distance_Å": 5.77, "neighbours": 12, "spins": "67% opposed", "J_meV": -0.44}, {"pair": "V–V", "distance_Å": 8.16, "neighbours": 6, "spins": "parallel", "J_meV": -0.09}]}, "ground_state": {"method": "r²SCAN+U", "program": "dft", "energy_above_hull_meV_per_atom": 2, "magnetic_order": "antiferromagnetic"}, "notes_on_the_results": {"notes": ["They are fitted to E = −Σ J e·e over pairs of unit vectors, so a positive J favours parallel spins. There are 2 couplings, out to 8.2 Å, which take in those of longer bonds. The fit misses the energies by 0.00 meV per spin, where those energies span 3.7 meV per spin. One of the orders lies 0.17 meV per spin below the calculated order.", "All of one atom's couplings add up to: V +1.26 meV. In such a sum each counts as positive where it favours this order. In the model, parallel spins lie 3.6 meV per spin above this order, with the structure held.", "Cooled in UppASD, the model ends in another collinear order, 0.17 meV per spin below this order. That gain is 21.3% of the cooled state's energy. In that state the V–V pairs at 5.77 Å that are opposed in this order have a mean cosine of −0.50, and the V–V pairs at 5.77 Å that are parallel in this order have a mean cosine of 0.00.", "In a classical Monte Carlo (UppASD) the cooled state orders at 2.3 K, against 6.2 K in mean field. Since that state isn't the collinear order that was calculated, neither of its temperatures is given as a value."]}, "run_times": {"this_property": ["r²SCAN+U single point, 8 runs (spin-polarised): from 10 s (16 atoms, 36 k-points) to 38 s (32 atoms, 16 k-points) on 4 vCPUs, summing to 2.9 min.", "r²SCAN+U single point, 2 runs (32 atoms, 16 k-points, spin-polarised): 18 to 31 s each on 16 vCPUs (AMD EPYC).", "UppASD, classical Heisenberg Monte Carlo temperature scan with the model's ground state (2 spins and 18 couplings per cell, supercells of some thousands of spins): 42 s on 16 vCPUs (AMD EPYC).", "Together these used 36 vCPU-minutes."]}}